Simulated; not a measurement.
{"formula": "Mg2FeSbO6", "space_group": "R3", "property": "refractive index and optical absorption", "method": {"name": "r²SCAN+U by independent particles, moved to HSE06's gap, without excitons, local fields, phonons or spin–orbit coupling", "program": "dft", "known_error": "We have no test on magnets, and in our tests on 54 other crystals with direct gaps over 1.2 eV, it missed the refractive index measured below the gap by 3% on average."}, "notes": ["In a magnet one shift for all transitions is crude, and those within an ion's own shell, which colour many such crystals, are missing. If p, d or f levels of Sb form a band edge, spin–orbit coupling mixes them, which can brighten a weak or forbidden transition, though not one that parity forbids.", "The onsets share the error of HSE06's gap. In our tests on 44 magnetic insulators of 3d metals, HSE06 missed the measured gap, mostly an edge of absorption, by 0.7 eV on average, and was usually too wide.", "The remaining notes are on the crystal's structure and ground state.", "In our tests on oxides, the gap in r²SCAN with a U missed measured ones by 0.5 eV on average, and was about as often too wide as too narrow.", "r²SCAN+U can choose the wrong magnetic order, or give one to a crystal that really has none."], "caution": "Some of these results are doubtful; see the notes after them.", "structure": {"cell": {"a": 5.149, "c": 13.812}, "sites": [["Mg", "3a", 0, 0, 0], ["Mg", "3a", 0, 0, 0.4956], ["Fe", "3a", 0, 0, 0.2104], ["Sb", "3a", 0, 0, 0.7038], ["O", "9b", 0.0385, 0.3514, 0.7719], ["O", "9b", 0.042, 0.6814, 0.2741]], "relaxed_in": "r²SCAN+U (U = 2.5 eV on Fe)", "starting_structure": "a calculated one from the Alexandria database"}, "values": {"refractive_index_at_long_wavelengths": 1.95, "electronic_permittivity": 3.78, "refractive_index_at_589_nm": 2.0, "refractive_index_at_589_nm_by_polarisation": {"across c": 2.0, "along c": 1.98}, "birefringence_at_long_wavelengths": 0.022, "birefringence_at_589_nm": 0.022, "abbe_number": 25, "onset_of_direct_absorption_at_1_per_μm_eV": 4.01, "onset_above_band_gap_eV": 0.17, "onset_of_direct_absorption_at_10_per_μm_eV": 4.57, "direct_absorption_at_589_nm_per_μm": 0, "efficiency_of_an_ideal_solar_cell_0.5_μm_thick_by_direct_absorption_percent": 0.0}, "ground_state": {"method": "r²SCAN+U", "program": "dft", "energy_above_hull_meV_per_atom": 16, "magnetic_order": "antiferromagnetic"}, "notes_on_the_results": {"notes": ["Every transition is moved up by 1.03 eV, which makes the least direct gap 3.96 eV, as in HSE06. The band gap in HSE06 is 3.84 eV, and without phonons nothing is absorbed between the two.", "The transition across r²SCAN+U's least direct gap is weak: its Kane energy 2|p|²/m is 0.01 eV, as a mean over polarisations (0.02 across c and 0.00 along c). No transition at that point up to 3.0 eV higher has a mean Kane energy of 1 eV.", "The polarisations' onsets lie close together: their spread, from where one reaches 1 per μm to where all do, is 0.06 eV.", "Up to 11 eV, the mean ε₂, smoothed, has peaks of 0.64 at 4.2 eV, 2.6 at 4.8 eV and 4.2 at 5.5 eV.", "The order of its spins splits polarisations that the given structure makes alike, so the spread of the onsets is unsure, and the birefringence may owe something to that order."]}, "run_times": {"this_property": ["HSE06 single point (20 atoms, 32 k-points, spin-polarised): 3.1 min on 16 vCPUs (Intel Xeon).", "r²SCAN+U single point with independent-particle optics, 2 runs (20 atoms, 216 k-points, spin-polarised): 61 s (1 k-point for the optics, 40 empty bands) and 80 min (61 empty bands) on 16 vCPUs.", "Together these used 23 vCPU-hours."]}}